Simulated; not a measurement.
{"formula": "In4Te3Se", "space_group": "P2/c", "property": "surface energy and work function", "of": {"face": "(0 1 0)", "termination": "In2TeSe, with In2Te2 at 2.16 Å beneath it as cut"}, "method": {"name": "r²SCAN+rVV10 on a slab", "program": "dft", "known_error": "In our r²SCAN tests, work functions were 0.2 eV too low on average and up to 0.7 (37 faces of 16 crystals), and five elements' mean surface energies within 21% of measurement; compounds' are untested."}, "notes": ["The surface stress is rough: in our test on one face of a metal, it went from 0.8 to 1.9 N/m with the mesh and the thickness.", "The cut breaks 7.6 In–Se (2.97 Å) and 7.6 In–Te (3.03 Å) bonds per nm², for the two new faces together.", "The slab is bare and stoichiometric. A learned potential (PET-OMat) chose its cut and starting positions, from which r²SCAN+rVV10 relaxed it. A reconstruction may have been missed, and no other thickness was tried.", "The values leave out spin–orbit coupling."], "values": {"surface_energy_J_per_m2": 0.45, "work_function_eV": 4.47, "tensile_surface_stress_averaged_over_directions_N_per_m": 0.7, "outer_atoms_move_out_from_slab_middle_A": {"Se": -0.22, "Te": 0.05, "In": -0.03}}, "structure": {"cell": {"a": 7.467, "b": 8.645, "c": 7.48, "beta": 109.75}, "sites": [["In", "4g", 0.2539, 0.1325, 0.0078], ["In", "4g", 0.2627, 0.3811, 0.497], ["Te", "2e", 0, 0.1256, 0.25], ["Te", "2e", 0, 0.6235, 0.25], ["Te", "2f", 0.5, 0.8735, 0.25], ["Se", "2f", 0.5, 0.3775, 0.25]], "relaxed_in": "r²SCAN+rVV10", "starting_structure": "a calculated one from the Alexandria database", "slab": {"atoms": 32, "thickness_A": 17.3, "surface_cell": {"a": 7.47, "b": 7.48, "gamma": 109.8}}}, "ground_state": {"method": "r²SCAN+rVV10", "program": "dft", "energy_above_hull_meV_per_atom": 68, "magnetic_order": "none"}, "notes_on_the_results": {"notes": ["Another cut of this face gives 0.41 J/m²."]}, "run_times": {"this_property": ["The learned potential PET-OMat, first guess at the structure, which DFT may not use (16 atoms): 8 s on 4 vCPUs (AMD EPYC).", "The learned potential PET-OMat, screening and relaxations of candidate slabs, 3 runs (at most 112 atoms): from 46 s (1 face) to 4.3 min (16 faces) on 16 vCPUs, summing to 6.2 min.", "r²SCAN+rVV10 relaxation in a fixed cell, 2 runs (cell with vacuum, 5 steps): 5 s (32 atoms, 25 k-points) and 6 s (64 atoms, 9 k-points) on one H100 GPU.", "r²SCAN+rVV10 single point (32 atoms, 49 k-points, cell with vacuum): 4 s on one H100 GPU.", "r²SCAN+rVV10 single point, 2 runs: 32 s (16 atoms, 539 k-points) and 1.9 min (64 atoms, 25 k-points, cell with vacuum) on 16 vCPUs (AMD EPYC).", "r²SCAN+rVV10 single point (16 atoms, 550 k-points): 4.6 min on 4 vCPUs (Intel Xeon 6975P-C).", "r²SCAN+rVV10 relaxation in a fixed cell, 2 runs (32 atoms, 25 k-points, cell with vacuum): 55 s (6 steps) and 72 s (8 steps) on 16 vCPUs (AMD EPYC).", "r²SCAN+rVV10 single point, 3 runs: from 43 s (16 atoms, 8×8×8 k-mesh) to 71 s (32 atoms, 64 k-points, cell with vacuum) on 16 vCPUs (AMD EPYC), summing to 2.9 min.", "Together these used 4.0 vCPU-hours and 15 s of an H100.", "These runs were for 4 cuts of its faces together."]}}